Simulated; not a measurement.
{"formula": "AlOF", "space_group": "P2_1/c", "property": "band gap under pressure", "method": {"name": "r²SCAN, from cells of slightly less and more volume with the shape and atoms relaxed, at 0 K", "program": "dft", "known_error": "In our tests of r²SCAN on nine mostly stiff crystals without moments, the gap's dE/d ln V was on average 1.0 eV from the measured one and its dE/dP 7 meV per GPa, though a soft crystal's error per GPa can be many times that."}, "notes": ["The remaining notes are on the crystal's structure and ground state.", "The gap in r²SCAN is typically 20 to 30% too narrow, by our tests."], "caution": "Some of these results are doubtful; see the notes after them.", "structure": {"cell": {"a": 4.751, "b": 4.591, "c": 5.987, "beta": 103.58}, "sites": [["Al", "4e", 0.2065, 0.1022, 0.1821], ["O", "4e", 0.0868, 0.1764, 0.8817], ["F", "4e", 0.4634, 0.666, 0.8085]], "relaxed_in": "r²SCAN", "starting_structure": "a calculated one from the Alexandria database"}, "values": {"gap_slope_with_pressure_meV_per_GPa": null, "gap_slope_with_log_volume_eV": null, "least_direct_gap_slope_with_log_volume_eV": -5.53, "hydrostatic_bulk_modulus_GPa": 103}, "ground_state": {"method": "r²SCAN", "program": "dft", "energy_above_hull_meV_per_atom": 59, "band_gap_eV": 6.0, "magnetic_order": "none"}, "notes_on_the_results": {"notes": ["With 2% less and more volume (steps of 0.02 in ln V), and the shape and atoms relaxed, the pressure changes by +2.04 and −2.09 GPa, which is a bulk modulus of 103 GPa. Each 1% of volume changes a by 0.32%, b by 0.51% and c by 0.36%, and the angles too.", "The r²SCAN gap changes by +94 meV when squeezed and by −107 meV when stretched. Those make no single slope. The squeezed side alone gives a dE/d ln V of −4.68 eV and the stretched side −5.35, and neither counts as a result.", "The least direct gap changes by +106 meV when squeezed and by −115 meV when stretched, so its dE/d ln V is −5.53 eV and its dE/dP is 53.6 meV per GPa.", "The remaining notes are on the crystal's structure and ground state.", "Another structure of this formula, one from the Materials Project in space group Pnma, lies 25 meV per atom below the crystal."]}, "run_times": {"this_property": ["r²SCAN relaxation in a fixed cell, 7 runs (12 atoms, 300 k-points): from 6 s (4 steps) to 16 s (1 step) on 16 vCPUs, summing to 74 s.", "r²SCAN single point with band energies, 3 runs (12 atoms, 72 k-points, bands at 85 k-points): 12 to 16 s each on 4 vCPUs (Intel Xeon), summing to 44 s.", "Together these used 23 vCPU-minutes."]}}